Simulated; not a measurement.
{"formula": "C5H13NO7", "space_group": "P2_1", "property": "effective masses", "method": {"name": "r²SCAN+rVV10 without spin–orbit coupling or phonons, as the bare bands' conductivity masses, averaged over each edge's carriers at 300 K", "program": "The DFT code and BoltzTraP2 26.3.1"}, "notes": ["A carrier's mass is the harmonic mean over directions.", "The distance to the next band is the least at one k-point, among the states within 0.1 eV of the edge.", "Coordinates of k are in the reciprocal axes of the conventional cell.", "The remaining notes are on the crystal's structure and ground state.", "In a crystal of molecules, the gap in r²SCAN+rVV10 was typically 35 to 45% narrower than by G₀W₀ in our tests."], "structure": {"cell": {"a": 5.113, "b": 10.991, "c": 7.443, "beta": 95.94}, "sites": [["C", "2a", -0.0055, 0, 0.1752], ["C", "2a", 0.0403, 0.6126, 0.3452], ["C", "2a", 0.076, 0.4988, 0.6312], ["C", "2a", 0.0733, 0.1012, 0.4742], ["C", "2a", 0.3837, 0.2463, 0.9809], ["H", "2a", 0.0151, 0.411, 0.5708], ["H", "2a", 0.0843, 0.5248, 0.1251], ["H", "2a", 0.2123, 0.2542, 0.3968], ["H", "2a", 0.2315, 0.7173, 0.9169], ["H", "2a", 0.2803, 0.075, 0.5016], ["H", "2a", 0.2294, 0.3097, 1.0076], ["H", "2a", 0.2939, 0.8622, 0.9811], ["H", "2a", 0.3378, 0.1551, 0.0245], ["H", "2a", 0.3534, 0.7823, 0.4793], ["H", "2a", 0.389, 0.8074, 0.7853], ["H", "2a", 0.4512, 0.5064, 0.737], ["H", "2a", 0.4088, 0.246, 0.8375], ["H", "2a", 0.4672, 0.3986, 0.5018], ["O", "2a", 0.006, 0.5136, 0.2476], ["O", "2a", 0.0454, 0.2093, 0.3734], ["O", "2a", 0.1521, 0.704, 0.2985], ["O", "2a", 0.1852, 0.5322, 0.9454], ["O", "2a", 0.2222, 0.969, 0.1477], ["O", "2a", 0.3486, 0.5179, 0.6198], ["O", "2a", 0.4901, 0.823, 0.56], ["N", "2a", 0.3656, 0.7867, 0.9185]], "relaxed_in": "r²SCAN+rVV10", "starting_structure": "a measured one from the Crystallography Open Database"}, "values": {"electron_mass_mₑ": 5.5, "electron_masses_by_direction_mₑ": {"at 4° from c": 3.6, "along b": 5.5, "at 4° from the normal to the bc plane": 12}, "electron_density_of_states_mass_mₑ": 5.2, "effective_density_of_conduction_states_at_300_K_per_cm3": 3e+20, "conduction_bottom_at": "Γ", "distance_to_the_next_conduction_band_eV": 0.0, "hole_mass_mₑ": 4.3, "hole_masses_by_direction_mₑ": {"at 8° from c": 2.0, "along b": 6.5, "at 8° from the normal to the bc plane": 22}, "hole_density_of_states_mass_mₑ": 8.6, "effective_density_of_valence_states_at_300_K_per_cm3": 6.3e+20, "valence_top_at": "near k = (0.19, 0, −0.43)", "distance_to_the_next_valence_band_eV": 0.0}, "ground_state": {"method": "r²SCAN+rVV10", "program": "dft", "energy_above_hull_meV_per_atom": 124, "magnetic_order": "none"}, "notes_on_the_results": {"on_the_method": {"known_error": "We have no test on crystals of molecules or on bands as narrow as its electrons' and holes', whose masses depend strongly on the functional, and whose real carriers often hop as small polarons."}}, "run_times": {"this_property": ["r²SCAN+rVV10 single point with band energies, 6 runs (52 atoms, 24 k-points): from 10 s (bands at 1 k-point) to 3.2 min (bands at 320 k-points) on 16 vCPUs (Intel Xeon), summing to 8.8 min.", "BoltzTraP2, band interpolation and Boltzmann transport (52 atoms, 6 bands, 480 irreducible k-points): 5 s on 4 vCPUs (AMD EPYC).", "Together these used 2.3 vCPU-hours."]}}